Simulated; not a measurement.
{"formula": "Mg2Ni3In", "space_group": "P6_3/mmc", "property": "optical response and colour of a metal", "method": {"name": "r²SCAN", "program": "dft", "known_error": "In our tests on 21 metals, its reflectance near 633 nm missed the measured one by 4 percentage points in the median, but by 19 to 28 in copper, TiN and AuAl₂, and in an earlier test by 38 in VN."}, "notes": ["The spectrum is that of independent particles, without local fields or spin–orbit coupling. The free electrons' damping isn't calculated, but taken as 0.1 eV. The transitions between bands are smeared by 0.1 eV, and their lifetimes, which would smooth peaks and dips, are left out.", "A reflectance is a flat surface's at normal incidence, and the colour is that of its mirror reflection in daylight. They and ε are means over polarisations. The film is free-standing and has that mean ε, and the sunlight is AM1.5G. The sphere is far smaller than the wavelength, and a value for a range is a mean over photon energy. The dip is the lowest clear local minimum from 390 to 750 nm, and its place is only rough.", "The lowest plasmon is taken as the first energy at which ε₁ rises through zero with an ε₂ under 2, or under 5 if that zero is sharp. The strongest peak of energy loss can lie far higher. Over 8 eV ε₁ often grazes zero, so the plasmon can be many eV wide, and another zero could have counted. Its energy hasn't been tested against measurement."], "values": {"unscreened_plasma_energy_of_free_electrons_eV": 4.54, "least_unscreened_plasma_energy_over_polarisations_eV": 3.64, "polarisation_of_plasmon_and_onset": "along c", "lowest_plasmon_eV": 13.38, "interband_onset_eV": null, "reflectance_percent": {"450 nm": 47, "550 nm": 52, "633 nm": 62, "650 nm": 63}, "permittivity_at_633_nm": {"ε1": -9.7, "ε2": 15}, "dip_in_reflectance": {"wavelength_nm": 420, "reflectance_percent": 47}, "interband_ε2": {"0.5 eV": 67, "0.75 eV": 53, "1 eV": 41, "1.25 eV": 29, "1.5 eV": 26, "2 eV": 13, "3 eV": 12, "5 eV": 5.5}, "plasmonic_quality_−ε1/ε2_at_633_nm": 0.66, "colour_CIELAB": {"L*": 78, "a*": 5, "b*": 7, "C*": 9}, "sunlight_absorbed_by_an_opaque_piece_percent": 37, "daylight_through_a_10_nm_film_percent": 34, "width_of_hyperbolic_range_eV": 0.0, "absorption_of_a_small_sphere_in_water_um2_per_um3": {"400 to 700 nm": 20, "700 to 1350 nm": 4.8}, "mean_interband_ε2_from_800_to_2500_nm": 42}, "structure": {"cell": {"a": 5.102, "c": 7.937}, "sites": [["Mg", "4f", "1/3", "2/3", 0.0698], ["Ni", "6h", 0.8206, 0.6412, 0.25], ["In", "2a", 0, 0, 0]], "relaxed_in": "r²SCAN", "starting_structure": "a calculated one from the Alexandria database"}, "ground_state": {"method": "r²SCAN", "program": "dft", "energy_above_hull_meV_per_atom": 35, "magnetic_order": "none"}, "notes_on_the_results": {"notes": ["The free electrons' plasma energy is 4.54 eV (3.6 across c and 5.9 along c). The plasmon is given for light polarised along c, where the crystal conducts best. With the transitions between bands, the lowest plasmon lies at 13.38 eV, where that polarisation's ε₁ rises through zero and ε₂, with the free electrons' part, is 0.95.", "Up to 8 eV, the mean ε₂ of the transitions between bands has a local peak of 14 at 3.6 eV. For light polarised along c, the ε₂ of the transitions between bands is already over 1 at 0.3 eV, the lowest energy that is looked at, so no onset is given. A clear window, in which it stays under 1 just above the plasmon, is looked for only where the plasmon lies under 5 eV.", "At 633 nm, by axis, ε is −5.6 + 11i across c and −18 + 22i along c. Depending on the polarisation, it reflects 57% across c and 73% along c, a contrast of 16 points.", "The absorption of a small sphere of it in water has no strong, clear peak between 0.5 and 5 eV, but rises to 98 μm² per μm³ by 5 eV. The sphere's plasmon needs ε₁ near −3.5 and a small ε₂.", "From 2.35 eV to 3.28 eV, ε₁ is negative for one polarisation and positive for another. But to count as hyperbolic it has to be larger in size than ε₂ in both, and no such range is 0.05 eV wide. Within that stretch it comes nearest at 2.60 eV, where ε is 2.5 + 11i across c and −7.4 + 11i along c."]}, "run_times": {"this_property": ["r²SCAN single point with independent-particle optics (12 atoms, 486 k-points, 174 bands, k·p interpolation between the k-points): 2.7 min on 4 vCPUs (Intel Xeon)."]}}